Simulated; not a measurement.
{"formula": "Fe3P", "space_group": "I-4", "property": "the elastic constants, and the bulk, shear and Young's moduli", "method": {"name": "small strains, starting from the crystal as relaxed in r²SCAN+D3", "program": "our DFT code", "run_in": "r²SCAN+D3", "as_run": ["Our DFT code strained the relaxed crystal, in r²SCAN+D3."], "in_general": "The cell is strained slightly along each independent direction, its atoms are relaxed, and the elastic constants are read from the stresses, in the ground state's own method and magnetic order. The moduli are Hill's means for a dense polycrystal at 0 K. They say how a perfect crystal gives at first, and nothing of when it yields or breaks. Our DFT code, VASP or ABINIT gives the forces and stresses, and our own scripts fit the constants to them. Outside our DFT code they also relax the atoms, and they correct VASP's stress for its cutoff."}, "notes": ["Our DFT code strained the relaxed crystal, in r²SCAN+D3."], "structure": {"cell": {"a": 9.067, "c": 4.353}, "sites": [["Fe", "8g", 0.0124, 0.1417, 0.2466], ["Fe", "8g", 0.0855, 0.599, 0.0126], ["Fe", "8g", 0.186, 0.7125, 0.4899], ["P", "8g", 0.0251, 0.2088, 0.745]], "relaxed_in": "r²SCAN+D3", "starting_structure": "a calculated one from the Materials Project"}, "values": {"bulk_modulus_in_GPa": 178, "shear_modulus_in_GPa": 77, "Young's_modulus_in_GPa": 202}, "notes_on_the_results": {"notes": ["Elastic constants in GPa (atoms relaxed under strains of about 2%, x along a and y in the plane of a and b): C₁₁ = 243, C₁₂ = 176, C₁₃ = 117, C₃₃ = 299, C₄₄ = 89.9, C₆₆ = 117, C₁₆ = 5.9.", "A polycrystal, by Hill's mean: bulk modulus 178 GPa, shear modulus 76.8 GPa, Young's modulus 202 GPa, Poisson's ratio 0.31."]}, "run_times": {"this_calculation": ["Our DFT code, r²SCAN+D3 relaxation in a fixed cell for the elastic constants, 5 runs (16 atoms, 11×11×11 k-mesh, spin-polarised): from 18 min to 2.5 h (both of those: 7 steps) on 16 vCPUs, summing to 4.6 h."]}}